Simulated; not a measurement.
{"material": "P6₃/mmc Ti₃Al(10-10) on Fm-3m NdTe(100)", "family": "joints between two conductors", "design": {"substrate": "NdTe", "film": "Ti3Al", "fit": 1}, "method": "One abrupt interface between two stoichiometric slabs in vacuum, at 0 K, with the film strained to the substrate. Indices are on the axes of each space group's standard setting. Each crystal was relaxed beforehand in r²SCAN+rVV10 in VASP. The learned potential PET-MAD ranked its faces and endings, and with D3 chose the arrangement, and but for magnetic metals and some other magnets set the film's thinning and inner displacements and each slab's far face, which DFT holds as they are. r²SCAN+rVV10 in our DFT code (PAW, 480 eV, dipole correction) relaxed up to 6 Å on each side of the interface, and the same atoms of each slab alone, for up to three pairs of endings. The values are those of the pair with the highest work of separation less the cost of its two cuts, which is the potential's less what the bare slabs gain in DFT.", "check_against_measurements": {"summary": "The works were compared with published values for 30 pairs. The 6 pairs of solid elements, whose values rest on estimated surface energies, were 0.27 J/m² off (root mean square), but the 24 of a metal on a carbide, nitride or boride, mostly measured as liquid drops and then raised by 28% (the median by which the solid metals' calculated surface energies exceed their liquids' measured surface tensions), were 1.3 J/m² too high on average, and their differences hardly beat predicting none (1.15 against 1.26 J/m²). The work functions of 41 faces, nearly all of elements, were 0.31 eV off, and 0.11 eV too low on average. Works between other compounds, and the distance, are unchecked. About a fifth of the library was added after this comparison: most of its magnets, ordered alloys and semimetals, every crystal of over 24 atoms, and those with Pr, Nd or a noble gas.", "properties": {"work of separation": {"bar": "missed, with an error in a change of 1.18 J/m², against a bar of 0.45 and 1.44 for predicting no change", "least_change_taken_as_resolved": "1.45 J/m²"}, "contact potential": {"bar": "missed, with an error in a change of 0.41 eV, against a bar of 0.30 and 0.82 for predicting no change", "least_change_taken_as_resolved": "0.45 eV"}}}, "warnings": ["The 4f electrons of Nd are held in the core, as for a trivalent atom, by pslibrary's PAW files with an added f projector that was set by agreement with VASP.", "Nothing tests whether the two crystals would react, or whether this interface could be grown. Other faces, endings or oxygen contents can give very different values."], "substrate": {"formula": "NdTe", "space_group": "Fm-3m", "lattice_lengths_A": [6.339, 6.339, 6.339], "face": "(100)", "cells_in_the_ending": 1, "outer_planes_before_relaxing": "NdTe, NdTe at 3.2 Å", "bare_work_function_eV": 3.07}, "film": {"formula": "Ti3Al", "space_group": "P6_3/mmc", "lattice_lengths_A": [5.74, 5.74, 4.624], "face": "(10-10)", "cells_in_the_ending": 1, "outer_planes_before_relaxing": "Ti₂, TiAl at 0.8 Å, TiAl at 2.5 Å", "note": "The lattice lengths are the unstrained crystal's, and the bare levels the strained film's.", "bare_work_function_eV": 3.67}, "fit": "3 cells of Ti₃Al(10-10) on 4 of NdTe(100), with [0001] along [011], in 80.4 Å² and 104 atoms; the film is strained by +4.1% and −3.1% in the plane and −1.0% along its normal", "values": {"work_of_separation_J_per_m2": 2.29, "shortest_distance_across_A": 2.75, "contact_potential_eV": 0.61}, "standard_errors": {}, "definitions": {"work_of_separation_J_per_m2": "The energy to part the interface into two relaxed slabs, with the film still strained.", "shortest_distance_across_A": "The shortest distance between an atom of the substrate and one of the film.", "contact_potential_eV": "The film's work function less the substrate's, on the bare faces that join."}, "search": ["the learned potential PET-MAD, with D3's dispersion, relaxed 32 placings of 2 pairs of endings, and has a work of separation of 2.15 J/m² for this one", "NdTe ends, before relaxing and in one cell of its face, in NdTe, NdTe at 3.2 Å", "Ti₃Al ends, before relaxing and in one cell of its face, in Ti₂, TiAl at 0.8 Å, TiAl at 2.5 Å", "the potential has no spin, and was given La in place of Nd"], "other_endings": ["in the same DFT with Ti₃Al ending in TiAl, Ti₂ at 0.8 Å, Ti₂ at 2.5 Å, which ranks 0.29 J/m² behind: contact potential +1.20 eV and work of separation 1.93 J/m² (its joined cell's furthest atom, of Nd, moved 0.58 Å)"], "bonding": "shortest distance across 2.75 Å (Ti–Te, the film's atom first); contacts within 1.17 times their covalent radii and 0.7 Å of both atoms' shortest: Ti–Te 7.5 per nm² at 2.75–3.00 Å, Al–Nd 2.5 per nm² at 3.12 Å, Ti–Nd 12.4 per nm² at 3.18–3.40 Å", "structure": {"cell_A": [[4.482, 0.0, 0.0], [0.0, 17.929, 0.0], [0.0, 0.0, 40.32]], "symbols": "Nd Te Nd Te Nd Te Nd Te Nd Te Nd Te Nd Te Nd Te Nd Te Nd Te Nd Te Nd Te Nd Te Nd Te Nd Te Nd Te Ti Ti Al Ti Ti Al Ti Ti Ti Ti Al Ti Ti Al Ti Ti Ti Ti Al Ti Ti Al Ti Ti Ti Ti Al Ti Ti Al Ti Ti Ti Ti Al Ti Ti Al Ti Ti Ti Ti Al Ti Ti Al Ti Ti Ti Ti Al Ti Ti Al Ti Ti Ti Ti Al Ti Ti Al Ti Ti Ti Ti Al Ti Ti Al Ti Ti", "substrate_atoms": 32, "positions_from_the_learned_potential_A": [[2.25, 2.24, 7.89], [0.0, 17.93, 7.44], [0.0, 17.93, 10.8], [2.24, 2.24, 10.98], [2.23, 2.22, 14.18], [4.47, 17.92, 14.17], [4.47, 17.85, 17.58], [2.23, 2.21, 17.47], [2.25, 6.72, 7.89], [0.0, 4.48, 7.44], [0.0, 4.48, 10.8], [2.24, 6.72, 10.98], [2.23, 6.7, 14.05], [4.47, 4.45, 14.17], [4.47, 4.52, 17.59], [2.23, 6.69, 17.15], [2.25, 11.21, 7.89], [0.0, 8.96, 7.44], [0.0, 8.96, 10.8], [2.24, 11.2, 10.98], [2.23, 11.18, 14.16], [4.47, 8.95, 14.18], [4.47, 8.89, 17.6], [2.23, 11.18, 17.44], [2.25, 15.69, 7.89], [0.0, 13.45, 7.44], [0.0, 13.44, 10.8], [2.24, 15.68, 10.98], [2.23, 15.66, 14.05], [4.47, 13.41, 14.18], [4.48, 13.48, 17.6], [2.23, 15.68, 17.15], [4.48, 15.69, 32.88], [4.48, 12.62, 32.88], [2.24, 14.16, 32.25], [2.24, 17.15, 32.2], [4.48, 14.16, 30.55], [4.48, 11.17, 30.54], [2.24, 15.7, 29.82], [2.24, 12.62, 29.82], [4.48, 12.61, 28.07], [0.0, 15.7, 28.07], [2.24, 17.14, 27.3], [2.24, 14.16, 27.34], [0.0, 11.17, 25.62], [0.0, 14.15, 25.66], [2.24, 12.72, 24.89], [2.24, 15.59, 24.89], [4.48, 15.6, 23.15], [4.48, 12.72, 23.15], [2.24, 14.18, 22.4], [2.24, 17.14, 22.38], [4.48, 14.14, 20.79], [4.48, 11.16, 20.7], [2.24, 15.6, 19.93], [2.24, 12.68, 20.05], [4.48, 9.72, 32.88], [4.48, 6.64, 32.88], [2.24, 8.18, 32.25], [2.24, 11.17, 32.2], [4.48, 8.18, 30.55], [4.48, 5.19, 30.54], [2.24, 9.72, 29.82], [2.24, 6.64, 29.82], [4.48, 6.63, 28.07], [0.0, 9.72, 28.07], [2.24, 11.17, 27.3], [2.24, 8.18, 27.34], [0.0, 5.19, 25.62], [0.0, 8.18, 25.66], [2.24, 6.74, 24.89], [2.24, 9.62, 24.89], [4.48, 9.61, 23.15], [0.0, 6.72, 23.16], [2.24, 8.15, 22.4], [2.24, 11.17, 22.39], [4.48, 8.18, 20.78], [4.48, 5.19, 20.71], [2.23, 9.64, 20.05], [2.24, 6.72, 19.93], [4.48, 3.74, 32.88], [4.48, 0.67, 32.88], [2.24, 2.21, 32.25], [2.24, 5.19, 32.2], [4.48, 2.2, 30.55], [4.48, 17.14, 30.54], [2.24, 3.74, 29.82], [2.24, 0.66, 29.82], [4.48, 0.66, 28.07], [0.0, 3.75, 28.07], [2.24, 5.19, 27.3], [2.24, 2.2, 27.34], [0.0, 17.14, 25.62], [0.0, 2.2, 25.66], [2.24, 0.76, 24.89], [2.24, 3.64, 24.89], [4.48, 3.64, 23.16], [4.48, 0.75, 23.16], [2.24, 2.2, 22.41], [2.24, 5.19, 22.38], [0.0, 2.19, 20.81], [4.48, 17.14, 20.7], [2.24, 3.64, 20.04], [2.24, 0.76, 20.03]], "relaxed_positions_A": [[2.25, 2.24, 7.89], [0.0, 17.93, 7.44], [0.0, 17.93, 10.8], [2.24, 2.24, 10.98], [2.24, 2.22, 14.15], [4.48, 17.93, 14.14], [4.48, 17.79, 17.55], [2.24, 2.21, 17.46], [2.25, 6.72, 7.89], [0.0, 4.48, 7.44], [0.0, 4.48, 10.8], [2.24, 6.72, 10.98], [2.24, 6.69, 14.02], [4.48, 4.45, 14.14], [4.48, 4.56, 17.55], [2.24, 6.71, 17.05], [2.25, 11.21, 7.89], [0.0, 8.96, 7.44], [0.0, 8.96, 10.8], [2.24, 11.2, 10.98], [2.24, 11.19, 14.07], [4.48, 8.96, 14.15], [4.48, 8.85, 17.57], [2.24, 11.17, 17.38], [2.25, 15.69, 7.89], [0.0, 13.45, 7.44], [0.0, 13.44, 10.8], [2.24, 15.68, 10.98], [2.24, 15.68, 14.02], [4.48, 13.42, 14.15], [4.48, 13.5, 17.57], [2.24, 15.64, 17.05], [4.47, 15.7, 32.8], [4.47, 12.62, 32.79], [2.23, 14.16, 32.16], [2.24, 17.15, 32.11], [4.48, 14.16, 30.47], [4.48, 11.17, 30.46], [2.24, 15.7, 29.73], [2.23, 12.62, 29.73], [4.48, 12.61, 27.99], [-0.0, 15.7, 27.99], [2.24, 17.15, 27.21], [2.24, 14.16, 27.26], [-0.0, 11.17, 25.53], [-0.0, 14.16, 25.58], [2.24, 12.72, 24.81], [2.24, 15.6, 24.81], [4.48, 15.61, 23.09], [4.48, 12.73, 23.06], [2.24, 14.18, 22.29], [2.24, 17.12, 22.3], [4.48, 14.17, 20.68], [4.48, 11.17, 20.59], [2.24, 15.64, 19.8], [2.24, 12.69, 19.96], [4.47, 9.72, 32.8], [4.47, 6.65, 32.79], [2.23, 8.19, 32.16], [2.24, 11.17, 32.11], [4.48, 8.18, 30.47], [4.48, 5.2, 30.46], [2.24, 9.73, 29.73], [2.23, 6.64, 29.73], [4.48, 6.64, 27.99], [-0.0, 9.73, 27.99], [2.24, 11.17, 27.21], [2.24, 8.18, 27.26], [-0.0, 5.19, 25.53], [-0.0, 8.18, 25.58], [2.24, 6.74, 24.81], [2.24, 9.62, 24.81], [4.48, 9.61, 23.06], [-0.0, 6.74, 23.09], [2.24, 8.16, 22.29], [2.24, 11.17, 22.27], [4.48, 8.17, 20.68], [4.48, 5.21, 20.6], [2.24, 9.65, 19.96], [2.24, 6.7, 19.8], [4.47, 3.74, 32.8], [4.47, 0.67, 32.79], [2.23, 2.21, 32.16], [2.24, 5.2, 32.11], [4.48, 2.21, 30.47], [4.48, 17.15, 30.46], [2.24, 3.75, 29.73], [2.23, 0.67, 29.73], [4.48, 0.66, 27.99], [-0.0, 3.75, 27.99], [2.24, 5.2, 27.21], [2.24, 2.21, 27.26], [-0.0, 17.15, 25.53], [-0.0, 2.21, 25.58], [2.24, 0.77, 24.81], [2.24, 3.65, 24.81], [4.48, 3.64, 23.05], [4.48, 0.77, 23.06], [2.24, 2.21, 22.29], [2.24, 5.22, 22.3], [-0.0, 2.21, 20.66], [4.48, 17.14, 20.6], [2.24, 3.71, 19.95], [2.24, 0.7, 19.95]], "largest_force_eV_per_A": 0.039}, "run_times": ["structure search with the learned potential PET-MAD and D3 (104 atoms): 194 s on 16 vCPUs (AMD EPYC).", "r²SCAN+rVV10 relaxation of a slab in our DFT code, 5 runs (32 to 104 atoms): 67 to 786 s each on 16 vCPUs (AMD EPYC, Intel Xeon).", "r²SCAN+rVV10 single point of a slab in our DFT code, 5 runs (32 to 104 atoms): 23 to 245 s each on 16 vCPUs (AMD EPYC, Intel Xeon)."]}